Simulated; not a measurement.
{"guest": "N", "face": "Cu(110)", "about": "N in place of Cu, from the face inwards. That bears on whether it gathers at the face of a growing film of Cu, or is buried in it.", "method": "Plane-wave PAW DFT in VASP 6.6.1, with its usual datasets at 450 eV. rev-vdW-DF2 made the structures, from the proposals of the learned potential PET-MAD. RPBE, BEEF-vdW and r²SCAN+rVV10 are single points on those, with all lengths scaled to each one's own lattice. The face is an ideal one, in a small cell with no other defect, and energies are electronic unless they say otherwise. The slab is Cu54, 10.1 Å thick with its lowest 18 atoms held, in a cell of 0.55 nm² by 23.7 Å. Its k-mesh is 3×3 for structures and 7×7 for energies, which are extrapolated from a Gaussian smearing of 0.2 eV, and have a dipole correction. The slab's runs have no spin, and each state was tested for a magnet from one start in rev-vdW-DF2. Against rev-vdW-DF2's, lengths are +2.0% in RPBE, +1.6% in BEEF-vdW, -1.0% in r²SCAN+rVV10. The guest is counted from NH3 less 3/2 H2, in the gas, and the atom that it replaces from solid Cu.", "search": "One Cu atom was replaced in each of 4 of its planes. At each site, PET-MAD relaxed 32 starts up to 1.5 Å off the site, and DFT the lowest one or two that stayed within 2.4 Å of it and left the other atoms on theirs. Any structure in which whole planes of the film had slid was set aside, even if lower, since these values are for the unfaulted film. The guest may be lower between the atoms, on top of the face, or where a neighbour has filled the site, none of which is sought here, and nor is any barrier.", "known_errors": ["Our check against measurements, mostly quoted ones, had only lone atoms in pure metals, with no halogen and only two on a lattice site. It added the interstitials' zero-point energies. For the deepest H's energy against the enthalpy of solution in the bulk, in 14 cases (H), rev-vdW-DF2 was off by a mean 0.11 eV (24% of their mean size), and by 21% in the changes between them, which met our mark. The first figure is 42% in RPBE, 52% in BEEF-vdW and 23% in r²SCAN+rVV10. For the face's state against the deepest, beside the enthalpy of segregation, in 15 cases (C, S, Si and H), rev-vdW-DF2 was off by a mean 0.29 eV (23% of their mean size), and by 56% in the changes between them, which missed our mark. The first figure is 25% in RPBE, 25% in BEEF-vdW and 30% in r²SCAN+rVV10. Those on a lattice site were off by 0.70 eV (50%) and 0.75 eV (79%), against measurements that we had marked beforehand as weak.", "In random samples, the differences between a case's states and tops moved by a mean 0.01 eV (1% of their mean size) and at most 0.10 eV, in 174 cases, with two more k-points each way in rev-vdW-DF2. Lone atoms' formation energies then moved by a mean 0.01 eV (1% of their mean size) and at most 0.14 eV, in 171 cases. The Bader charges' grid wasn't tested.", "Our DFT code, a second code with its own datasets, differed on the energies between states and tops by a mean 0.02 eV (1% of their mean size) and at most 0.14 eV, in 122 cases, and in r²SCAN+rVV10 by a mean 0.02 eV (1% of their mean size) and at most 0.15 eV, in 122 cases. It didn't repeat the formation energies.", "On lattice sites, a larger slab moved those differences in rev-vdW-DF2 by a mean 0.11 eV (13% of their mean size) and at most 0.53 eV, in 18 cases, and the formation energies by a mean 0.09 eV (5% of their mean size) and at most 0.59 eV, in 20 cases.", "Between the atoms, a larger slab moved those differences in rev-vdW-DF2 by a mean 0.08 eV (4% of their mean size) and at most 0.37 eV, in 9 cases, and the formation energies by a mean 0.05 eV (4% of their mean size) and at most 0.20 eV, in 9 cases.", "With three times the starts, on the same potential, 1 of 119 states and 1 of 15 tops were new or over 0.05 eV lower."], "sites": [{"site_under_the_outermost_atoms_Å": 0.0, "the_guest_lies": "beside or over the vacancy, rather than in it", "formation_energy_eV": {"rev-vdW-DF2": 2.31, "RPBE": 2.7, "BEEF-vdW": 2.5, "r²SCAN+rVV10": 2.41, "range": "0.39 eV, 16% of their mean size", "signs": "agree"}, "energy_over_that_at_3.7_Å_eV": {"rev-vdW-DF2": -1.18, "RPBE": -1.11, "BEEF-vdW": -1.1, "r²SCAN+rVV10": -1.31, "range": "0.21 eV, 18% of their mean size", "signs": "agree"}, "in_rev-vdW-DF2": {"move_off_the_site_Å": 1.27, "height_over_the_clean_face's_outermost_atoms_Å": -0.73, "nearest_neighbours_Å": {"Cu": [1.88, 1.9, 1.9, 1.98, 2.31]}, "bader_charge_e": -1.0, "largest_move_of_a_film_atom_Å": 0.21, "it_and_its_neighbours_Å": "N 0.00 0.00 -0.73; Cu 0.57 -1.60 0.07; Cu 1.82 0.39 -1.12; Cu -1.67 -0.84 -1.10; Cu -0.37 1.00 -2.40; Cu 0.50 -1.42 -2.48"}}, {"site_under_the_outermost_atoms_Å": 1.2, "the_guest_lies": "beside or over the vacancy, rather than in it", "formation_energy_eV": {"rev-vdW-DF2": 2.28, "RPBE": 2.66, "BEEF-vdW": 2.51, "r²SCAN+rVV10": 2.31, "range": "0.38 eV, 16% of their mean size", "signs": "agree"}, "energy_over_that_at_3.7_Å_eV": {"rev-vdW-DF2": -1.21, "RPBE": -1.15, "BEEF-vdW": -1.1, "r²SCAN+rVV10": -1.41, "range": "0.31 eV, 25% of their mean size", "signs": "agree"}, "in_rev-vdW-DF2": {"move_off_the_site_Å": 1.66, "height_over_the_clean_face's_outermost_atoms_Å": 0.5, "nearest_neighbours_Å": {"Cu": [1.92, 1.92, 1.93, 1.93]}, "bader_charge_e": -0.99, "largest_move_of_a_film_atom_Å": 0.41, "it_and_its_neighbours_Å": "N 0.00 0.00 0.50; Cu -1.73 0.70 0.02; Cu 1.73 -0.69 0.03; Cu 0.93 1.62 0.02; Cu -0.93 -1.62 0.02"}}, {"site_under_the_outermost_atoms_Å": 2.5, "the_guest_lies": "beside or over the vacancy, rather than in it", "formation_energy_eV": {"rev-vdW-DF2": 3.41, "RPBE": 3.74, "BEEF-vdW": 3.53, "r²SCAN+rVV10": 3.63, "range": "0.33 eV, 9% of their mean size", "signs": "agree"}, "energy_over_that_at_3.7_Å_eV": {"rev-vdW-DF2": -0.07, "RPBE": -0.07, "BEEF-vdW": -0.07, "r²SCAN+rVV10": -0.09, "range": "0.02 eV, of values near zero", "signs": "agree"}, "in_rev-vdW-DF2": {"move_off_the_site_Å": 1.63, "height_over_the_clean_face's_outermost_atoms_Å": -3.59, "nearest_neighbours_Å": {"Cu": [1.9, 1.9, 1.91, 1.91, 2.01]}, "bader_charge_e": -1.02, "largest_move_of_a_film_atom_Å": 0.14, "it_and_its_neighbours_Å": "N 0.00 0.00 -3.59; Cu -1.82 -0.53 -3.69; Cu 1.74 0.74 -3.69; Cu -0.49 1.37 -2.36; Cu 0.42 -1.17 -5.04; Cu -0.47 1.31 -5.03"}}, {"site_under_the_outermost_atoms_Å": 3.7, "the_guest_lies": "beside or over the vacancy, rather than in it", "formation_energy_eV": {"rev-vdW-DF2": 3.49, "RPBE": 3.81, "BEEF-vdW": 3.6, "r²SCAN+rVV10": 3.72, "range": "0.32 eV, 9% of their mean size", "signs": "agree"}, "in_rev-vdW-DF2": {"move_off_the_site_Å": 1.65, "height_over_the_clean_face's_outermost_atoms_Å": -4.88, "nearest_neighbours_Å": {"Cu": [1.9, 1.9, 1.91, 1.91, 1.99]}, "bader_charge_e": -1.03, "largest_move_of_a_film_atom_Å": 0.15, "it_and_its_neighbours_Å": "N 0.00 0.00 -4.88; Cu -1.82 -0.56 -4.97; Cu 1.76 0.72 -4.97; Cu -0.48 1.33 -3.60; Cu 0.42 -1.19 -6.32; Cu -0.47 1.31 -6.31"}}], "doubts": ["Some of these results are doubtful; see the notes after them."], "notes_on_the_results": {"doubts": ["The state at 1.2 Å isn't the lowest that was found. A structure with one of the film's atoms moved by over 1.5 Å lies 0.14 eV lower, in rev-vdW-DF2 on the structures' mesh, and such structures weren't sought for themselves.", "The state at 2.5 Å isn't the lowest that was found. A structure with one of the film's atoms moved by over 1.5 Å lies 0.69 eV lower, in rev-vdW-DF2 on the structures' mesh, and such structures weren't sought for themselves."]}, "run_times": ["rev-vdW-DF2 single points on a crystal at several volumes in VASP (1 atoms): 406 s on 16 vCPUs (AMD EPYC).", "RPBE single points on a crystal at several volumes in VASP (1 atoms): 24 s on 16 vCPUs (AMD EPYC).", "BEEF-vdW single points on a crystal at several volumes in VASP (1 atoms): 333 s on 16 vCPUs (AMD EPYC).", "r²SCAN+rVV10 single points on a crystal at several volumes in VASP (1 atoms): 81 s on 16 vCPUs (AMD EPYC).", "a search with the learned potential PET-MAD, 5 runs (54 atoms): 49 to 147 s each on 16 vCPUs (AMD EPYC).", "rev-vdW-DF2 relaxation of a slab in VASP, with the learned potential PET-MAD choosing the steps, 10 runs (54 atoms): 456 to 902 s each on 16 vCPUs (AMD EPYC, Intel Xeon).", "rev-vdW-DF2 single point on a slab in VASP, with Bader's charges by critic2, 5 runs (54 atoms): 914 to 1,804 s each on 16 vCPUs (AMD EPYC, Intel Xeon).", "RPBE, BEEF-vdW and r²SCAN+rVV10 single points on a slab in VASP, 5 runs (54 atoms): 4,111 to 5,209 s each on 16 vCPUs (AMD EPYC, Intel Xeon).", "rev-vdW-DF2 test for spin in VASP, 5 runs (54 atoms): 873 to 1,555 s each on 16 vCPUs (AMD EPYC, Intel Xeon).", "rev-vdW-DF2 relaxation of a molecule, and its single points in four functionals, in VASP, 2 runs (2 to 4 atoms): 132 to 197 s each on 16 vCPUs (AMD EPYC, Intel Xeon)."]}